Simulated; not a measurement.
{"formula": "TmPtSb", "space_group": "F-43m", "property": "point defect", "of": {"defect": "C on Sb's site"}, "method": {"name": "r²SCAN supercell at one k-point, searched from several starting structures in PBEsol, corrected for its size, and set against HSE06's band edges", "program": "VASP 6.6.1, with our DFT code for the band edges and the permittivity, and pydefect 0.10.1 for the correction", "known_error": "Twenty-four acceptors' levels were 0.26 eV from measured ones on average, and mostly too deep; formation energies were 0.5 eV off for Schottky and Frenkel pairs, nearly all in halides, and a like calculation of neutral oxygen vacancies was 0.8 eV off."}, "notes": ["Charges from +3 to −1 were calculated, in a supercell of 48 atoms whose images lie 11.3 Å apart. There, at one mean-value k-point, away from Γ, VASP relaxed 16 defect structures with PBEsol, and then, with r²SCAN, the best at each charge that the defect held. A relaxation stops, often at its first step in the second functional, once it is predicted to gain under 4 meV more in the first or 8 meV in the second, and that gain is counted. One that runs out of steps may have up to 50 meV left. The size correction (after Kumagai and Oba) uses a static permittivity of 16.8, from our DFT code's perturbation theory with r²SCAN. That functional gives this crystal a direct gap of only 0.29 eV, so the permittivity is a rough one, from a coarse k-mesh that avoids the points of high symmetry.", "This method can miss carriers that trap themselves on low-spin Co in its oxides, so it may miss one on Pt here, and a shallow level may in truth be deep.", "Only the nearest neighbours are listed, so longer bonds may be left out.", "The remaining notes are on the crystal's structure and ground state.", "Tm is calculated as trivalent, with its 4f electrons held in the core, so their moment and levels are left out. Its PAW file is pslibrary's, regenerated with an added f projector that was set by agreement with VASP.", "Tm's empty 4f level may really lie below the conduction band, and narrow the gap.", "The ground state's band edges weren't searched for again with spin–orbit coupling, so its gap with that may be too wide. The ground state's two gaps alone don't show whether spin–orbit coupling has inverted the bands.", "With spin–orbit coupling a gap in r²SCAN is usually too narrow, unless the bands are inverted, so it needn't be nearer the real one than the gap without.", "The ground state's values with spin–orbit coupling are our DFT code's without it, plus the changes that VASP finds in r²SCAN, since our DFT code can't add it with our PAW files that hold 4f electrons in the core."], "caution": "Some of these results are doubtful; see the notes after them.", "structure": {"cell": {"a": 6.511}, "sites": [["Tm", "4a", 0, 0, 0], ["Pt", "4c", 0.25, 0.25, 0.25], ["Sb", "4b", 0.5, 0.5, 0.5]], "relaxed_in": "r²SCAN", "starting_structure": "a calculated one from the Materials Project"}, "values": {"host_band_gap_eV": 0.61, "stable_charges": [0, -1], "transition_levels": [{"charges": "0/-1", "above_valence_band_eV": 0.01, "below_conduction_band_eV": 0.6, "kind": "shallow acceptor"}], "formation_energy_with_fermi_level_at_valence_band_top_eV": {"0": 5.01, "-1": 5.03}, "formation_energy_with_fermi_level_in_mid_gap_eV": 4.72, "growth_for_these_energies": {"favours_the_defect": "most", "chemical_potentials_from_elements_at_0_K_eV": {"C": 0.0, "Sb": -1.24}, "in_equilibrium_with": ["elemental C", "solid TmPt from the Materials Project"]}}, "ground_state": {"method": "r²SCAN", "program": "our DFT code", "energy_above_hull_meV_per_atom": 0, "magnetic_order_without_4f_moments": "none"}, "notes_on_the_results": {"notes": ["Aligned by the mean electrostatic potential, HSE06's valence-band top lies 0.14 eV below r²SCAN's, and its conduction-band bottom 0.19 eV above r²SCAN's, whose gap is 0.28 eV with the supercell's settings. These values leave out spin–orbit coupling, which narrows the ground state's gap by 0.23 eV. The 4f electrons of Tm are held in the core, so any band edge, level or trapping that they would bring is left out. Unless it is said below, a deep level stays put while those edges move, so its depth changes by that edge's shift.", "The level (0/−1) is shallow: no deeper state of its hole was found by a search that began in PBEsol, and a hydrogen-like model with a calculated band mass of 0.31 free-electron masses binds it by roughly 0.015 eV.", "At a charge of −1, it has 4 Pt at 2.81 to 2.88 Å and 6 Tm at 3.08 to 3.13 Å, where Sb had 4 Pt at 2.82 Å and 6 Tm at 3.26 Å.", "With the Fermi level at the valence-band top, the formation energy is 6.93 eV at a charge of +3, 6.27 eV at +2 and 5.71 eV at +1. By these runs those charges are never stable, and in a larger cell the defect may not keep them.", "The remaining notes are on the crystal's structure and ground state.", "Without spin–orbit coupling, a narrow gap in r²SCAN of a compound of Sb, Te, Hg or Tl can be too wide as well as too narrow."]}, "run_times": {"this_property": ["Our DFT code, r²SCAN single point (3 atoms, 5×5×5 k-mesh): 4 s on 4 vCPUs (AMD EPYC).", "Our DFT code, HSE06 single point (3 atoms, 6×6×6 k-mesh): 12 s on 16 vCPUs (AMD EPYC).", "Our DFT code, HSE06 single point with band energies (3 atoms, 6×6×6 k-mesh, bands at 2 k-points): 25 s on 16 vCPUs (AMD EPYC).", "Our DFT code, r²SCAN single point with band energies (3 atoms, 7×7×7 k-mesh, bands at 4 k-points): 5 s on 4 vCPUs (AMD EPYC).", "Our DFT code, r²SCAN DFPT permittivity and Born charges with their ground state (3 atoms, 5×5×5 k-mesh): 31 s on 4 vCPUs (AMD EPYC).", "Our DFT code, r²SCAN DFPT Γ-point phonons with their ground state (3 atoms, 5×5×5 k-mesh): 48 s on 4 vCPUs (AMD EPYC).", "pydefect, finite-size charge corrections, 18 runs: 2 to 3 s each on 4 vCPUs, summing to 38 s.", "Its runs, timed or not, include those on the perfect crystal, and any on an element, but not those behind its hull of competing phases."]}}